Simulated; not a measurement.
{"formula": "Li2NpN2", "space_group": "P-3m1", "property": "electric field gradients and quadrupole couplings", "method": {"name": "r²SCAN", "program": "dft", "known_error": "In our tests on 74 crystals, none a known magnet or with a U, 83 quadrupole couplings lay typically 10% from the measured ones, but small ones can be far off, and in four salts with nearly degenerate d orbitals Fe's Mössbauer splittings were mostly 1.6 to 3 times too large."}, "notes": ["The gradients are for atoms at rest. Vzz is the tensor's principal value of largest size. A coupling is the size of eQVzz/h, for the isotope's tabulated quadrupole moment Q (Stone, IAEA, INDC(NDS)-0833, 2021).", "Spin–orbit coupling is left out, which can move the gradients at and beside Np. In our tests it moved some heavy elements' by next to nothing, and Bi's in Bi₂Se₃ by over half.", "The gradients are those of the magnetic state, whose order, uneven filling of the orbitals or slight distortion can give a site a gradient or an asymmetry that the structure's symmetry forbids. Where it makes a site's atoms differ, the largest is given. An NQR line leaves out the hyperfine field of that order, which would split it.", "The remaining notes are on the crystal's structure and ground state.", "A partly filled 5f shell has several states in r²SCAN, and a calculation can end in one that is up to 0.1 eV per atom above the lowest, with another gap and another ranking of the magnetic orders.", "The ground state's moments on neptunium are the spins alone, without the orbital moments that spin–orbit coupling brings. The real moments on neptunium, and their order, may be quite different, or they may vanish.", "r²SCAN puts the filled 5f levels of neptunium too high and the empty ones too low, so the real gap may be much wider than r²SCAN's.", "With spin–orbit coupling a gap in r²SCAN is usually too narrow, so it needn't be nearer the real one than the gap without.", "r²SCAN can choose the wrong magnetic order, or give one to a crystal that really has none."], "caution": "The crystal's structure or ground state is in some doubt; see the notes after the results.", "structure": {"cell": {"a": 3.5, "c": 5.503}, "sites": [["Li", "2d", "1/3", "2/3", 0.3944], ["Np", "1a", 0, 0, 0], ["N", "2d", "1/3", "2/3", 0.772]], "relaxed_in": "r²SCAN", "starting_structure": "a calculated one, made by putting other elements into a structure from the Materials Project or the Crystallography Open Database and relaxing it with the learned potential PET-OMat"}, "values": {"sites": {"Li": {"Vzz_1e21_V_per_m2": -0.101, "asymmetry": 0.0, "isotope": "7Li", "quadrupole_coupling_size_MHz": 0.097, "highest_NQR_line_MHz": 0.049}, "Np": {"Vzz_1e21_V_per_m2": null}, "N": {"Vzz_1e21_V_per_m2": 0.24, "asymmetry": 0.0, "Vzz_axis": "along c (towards a neighbouring Li)", "isotope": "14N", "quadrupole_coupling_size_MHz": 0.117, "highest_NQR_line_MHz": 0.088}}}, "ground_state": {"method": "r²SCAN", "program": "dft", "energy_above_hull_meV_per_atom": 0, "magnetic_order": "antiferromagnetic", "kind_of_order_is_decided_in_this_method": false}, "notes_on_the_results": {"notes": ["In 10²¹ V/m², Vzz comes out as +20.5 (asymmetry 0.00) at Np. That isn't given as a value, since the f shell may be partly filled, and this calculation can't be relied on for which of its orbitals are filled.", "By Löwdin's projections, N's p orbital along the axis of Vzz holds 1.45 electrons, and the two across it 1.42 each on average. These counts move charge from anions to cations, so they compare only between sites with like neighbours, and to about 0.03 electron. In our tests an imbalance of under 0.2 electron followed the gradient poorly.", "The remaining notes are on the crystal's structure and ground state.", "The magnetic order is undecided, since the lowest states are too close to rank with confidence.", "The gap depends on the order: in r²SCAN and on the same k-points, another state, with a net moment of 3.0 μB per formula unit, has a gap that is 0.25 eV narrower."]}, "run_times": {"this_property": ["r²SCAN single point with electric field gradients (10 atoms, 576 k-points, spin-polarised): 48 s on 4 vCPUs (Intel Xeon).", "r²SCAN single point (10 atoms, 576 k-points, spin-polarised): 45 s on 4 vCPUs (Intel Xeon).", "Together these used 6.2 vCPU-minutes."]}}